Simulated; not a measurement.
{"property": "how strain changes a point defect's energies", "host": "rock-salt TaC", "formula": "TaC", "defect": "Sn on a site of Ta", "symbol": "Sn_Ta", "method": "Plane-wave PAW DFT, in a supercell of 128 sites with 6×6×6 k-points, Methfessel–Paxton smearing of 0.2 eV and the defect's own symmetry, at 0 K and without vibrations, dispersion or spin–orbit coupling. It started on that site and was rattled and relaxed, and no other site was searched. PBEsol relaxed the atoms to 0.005 eV/Å without strain, and to 0.01 at each strain of the series. r²SCAN and RPBE each moved the atoms again, without strain. Each method has its own lattice and elastic constants, and its cutoff's middle is 390 eV in PBEsol, 450 eV in r²SCAN and 390 eV in RPBE. Each relaxed cell was searched for lower electronic states of that symmetry. A strained one starts from the unstrained structure and magnetic order, so another form may come lower under strain. Dipoles come from the stress less the perfect supercell's, averaged over the defect's own symmetry.", "known_error": "On about 4×4×4 k-points the main method (PBEsol, or RPBE in Fe, Co and Ni) missed 63 measured volumes of solutes and vacancies in elemental metals by just over 25% of their mean size on average, with every clear sign right, which narrowly fails a mark that was set beforehand. It was worst in iron and for both vacancies that were checked, whose contractions came out about twice the measured ones. No compound was checked. The series' departures from straight lines depend on the k-mesh, and are unsure.", "definitions": "Strain and stress are positive in tension. The conventional cell's a lies along x and its b in the plane of x and y, and tensors are listed as xx, yy, zz, yz, xz and xy. The elastic dipole is minus the formation energy's slope in the strain, with the atoms' chemical potentials fixed. The relaxation volume is that energy's slope in the pressure, where 1 Å³ is 6.24 meV/GPa. It's the crystal's change of volume at a fixed number of sites. An atom's listed neighbours are only its nearest, and may leave out bonds that are over about a tenth longer. Under biaxial strain the crystal is a film on the named plane with a free face, and under uniaxial stress a bar along the named direction with free sides, both by linear elasticity.", "notes": [], "host_crystal": {"space_group": "Fm-3m", "a_b_c_Å": {"PBEsol": [4.439, 4.439, 4.439], "r²SCAN": [4.462, 4.462, 4.462], "RPBE": [4.495, 4.495, 4.495]}, "volume_per_atom_Å3": {"PBEsol": 10.93, "r²SCAN": 11.1, "RPBE": 11.36}, "bulk_modulus_GPa": {"PBEsol": 341, "r²SCAN": 336, "RPBE": 310}, "elastic_constants_in_PBEsol_GPa": {"C11": 774, "C12": 125, "C44": 185}}, "structure_in_PBEsol": {"point_group_within_0.04_Å": "m-3m", "in_words": "One Sn has 6 C at 2.25 Å, and lies on a site of Ta, which in the perfect crystal has 6 neighbours at a mean 2.22 Å.", "nearest_atoms_Å": ["Sn 0.00 0.00 0.00", "C 2.25 0.00 0.00", "C 0.00 0.00 -2.25", "C 0.00 0.00 2.25", "C 0.00 -2.25 0.00", "C 0.00 2.25 0.00", "C -2.25 0.00 0.00"]}, "Bader_charges_and_volumes_in_PBEsol": "Sn +1.68 e and 11.2 Å³; the perfect host's C -1.86 e and 10.9 Å³; the perfect host's Ta +1.86 e and 10.9 Å³", "elastic_dipole_eV": {"PBEsol": [9.0, 9.0, 9.0, 0.0, 0.0, 0.0], "r²SCAN": [8.9, 8.9, 8.9, 0.0, 0.0, 0.0], "RPBE": [9.1, 9.1, 9.1, 0.0, 0.0, 0.0]}, "relaxation_volume_Å3": {"PBEsol": 4.2, "r²SCAN": 4.2, "RPBE": 4.7}, "slopes_of_the_formation_energy": {"meV_per_%_of_biaxial_strain": {"(0 0 1)": {"PBEsol": -150, "r²SCAN": -145, "RPBE": -150}}, "meV_per_%_of_strain_under_uniaxial_stress": {"[1 0 0]": {"PBEsol": -65, "r²SCAN": -62, "RPBE": -64}}}, "agreement_of_the_methods": "Each of the defect's volumes and slopes has 3 methods. Of the 3 that aren't close to zero, they agree on every sign, and their range is a median 4% of the largest size.", "series_in_PBEsol": {"hydrostatic_pressure": {"volume_change_%": [-1.5, 0.0, 1.5], "pressure_GPa": [5.29, 0.0, -4.95], "defect": {"change_in_formation_energy_meV": [133, 0, -136], "mean_distance_from_Sn_to_its_6_nearest_C_Å": [2.235, 2.248, 2.262]}}, "biaxial_strain_on_(0 0 1)": {"strain_%": [-2.0, -1.0, 0.0, 1.0, 2.0], "stress_GPa": [-19.39, -9.12, 0.0, 8.07, 15.18], "volume_change_per_unit_strain": 1.68, "defect": {"change_in_formation_energy_meV": [275, 145, 0, -154, -319], "mean_distance_from_Sn_to_its_6_nearest_C_Å": [2.219, 2.233, 2.248, 2.263, 2.279]}}, "uniaxial_stress_along_[1 0 0]": {"strain_%": [-1.0, 0.0, 1.0], "stress_GPa": [-7.78, 0.0, 7.0], "volume_change_per_unit_strain": 0.72, "defect": {"change_in_formation_energy_meV": [63, 0, -68], "mean_distance_from_Sn_to_its_6_nearest_C_Å": [2.242, 2.248, 2.255]}}}, "run_times": ["PBEsol relaxation, in the DFT code (128 atoms): 50 s on 32 vCPUs (AMD EPYC).", "PBEsol relaxation and search for lower states of the perfect supercell, in the DFT code (128 atoms): 142 s on 32 vCPUs (Intel Xeon).", "PBEsol relaxation and search for lower states, in the DFT code (128 atoms): 527 s on 32 vCPUs (AMD EPYC).", "PBEsol relaxations and searches for lower states under strain of the perfect supercell, in the DFT code, 3 runs (128 atoms): 517 to 1,836 s each on 32 vCPUs (AMD EPYC, Intel Xeon).", "PBEsol relaxations and searches for lower states under strain, in the DFT code, 3 runs (128 atoms): 868 to 5,997 s each on 32 vCPUs (AMD EPYC, Intel Xeon).", "r²SCAN relaxation and search for lower states of the perfect supercell, in the DFT code (128 atoms): 193 s on 32 vCPUs (AMD EPYC).", "r²SCAN relaxation and search for lower states, in the DFT code (128 atoms): 786 s on 32 vCPUs (Intel Xeon).", "RPBE relaxation and search for lower states of the perfect supercell, in the DFT code (128 atoms): 167 s on 32 vCPUs (Intel Xeon).", "RPBE relaxation and search for lower states, in the DFT code (128 atoms): 608 s on 32 vCPUs (Intel Xeon)."]}